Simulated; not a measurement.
{"material": "amorphous SiO₂/largely crystalline HfO₂ with an oxide layer of Gd, at 3.6×10¹⁴ cations/cm²", "family": "thinner and thicker dipole layers between amorphous silica and largely crystalline hafnia", "design": {"dopant": "Gd", "codopant": null, "share": 50, "cations": 4}, "added_cations_1e14_per_cm2": {"Gd": 3.63}, "method": "Learned potentials made this structure. NEP89 quenched the two films, and PET-MAD relaxed them, and then, with every mass set to 25 u, melted the middle of the stack at 5000 K, held it at 3200 K for 4.5 ps, cooled it to 1400 K in 9 ps and then to 100 K, and relaxed it. r²SCAN in VASP at 420 eV (PAW, Γ point, dipole correction) then relaxed it for up to 12 steps, towards 0.12 eV/Å. Atoms tagged 0 stayed where the potentials put them, and those tagged 2 moved as one body. A threshold shift is the vacuum step of a blank, which is the same stack with a layer of HfO₂, less this stack's. The learned potential is poor for open 4f shells, so it melted Y in place of Gd, and only the DFT relaxation tells the two apart. There Gd is trivalent, with its 4f electrons held in the core, so their levels are left out of the gap. Our DFT code has no PAW file of Eu, Gd or Yb with 4f in the core, so VASP calculated these cells. The undoped ones are our DFT code's. The blank's layer has as many cations as this one. What HSE06 adds to the blank is taken from a blank with eight. No cell was tested for whether bonds still join the silica to the hafnia.", "check_against_measurements": "At this dose the method failed its check. With La, Al and Y, mean shifts from the blank were 0.165 V off, where predicting no shift gives 0.166, though the three came out in the measured order. From the stack with no layer, which wasn't the check's zero, they were 0.05 V off. The measured values were interpolated or scaled from other doses, and the other elements and quantities are unchecked at this one. Measured with Gd alone, in other stacks: about −0.35 V from a cap of unknown dose, though +0.11 V without the gate's silicon overlayer (Caraveo-Frescas et al., Applied Physics Letters, 2012).", "limits": "There is no silicon channel, gate metal or fixed charge, and the layer was put at the interface by hand. The potentials have no explicit long-range electrostatics. PET-MAD's energies favour large dipoles more than r²SCAN's do, so it probably exaggerates differences between layers. The slab's free faces can set its gap. The melt's height is fixed by an assumed volume for each oxide, which the added thickness mostly repeats.", "note": "This is one small glass. Its step scatters from glass to glass by 0.6 to 1.2 V, depending on the layer, so only the mean of many is a prediction. A state's shares are of its weight inside VASP's PAW spheres, and another division would give other shares.", "zero_of_the_shifts": "The blank only adds HfO₂ to HfO₂, which should shift nothing, yet its vacuum step lies 0.21 ± 0.05 V from that of the stack with no layer, for an unknown cause. So the zero of these shifts is unsure by about that much, and those from the blank were mostly more negative than the measured ones.", "threshold_shift_of_all_cells_V": {"mean": -0.266, "standard_error": 0.08, "cells": 127, "mean_from_the_stack_with_no_layer": -0.051}, "r2SCAN": {"vacuum_step_hafnia_less_silica_eV": -1.797, "slab_gap_eV": 3.853, "highest_filled_state_shares": {"Si": 0.0, "O": 0.93, "Hf": 0.07, "Gd": 0.0}, "lowest_empty_state_shares": {"Si": 0.0, "O": 0.15, "Hf": 0.85, "Gd": 0.0}, "threshold_shift_V": 0.219, "largest_force_left_eV_per_angstrom": 0.118, "dopants": {"Gd": {"effective_coordination_number": 4.58, "oxygen_bond_angstrom": 2.231, "share_of_its_oxygens_on_Si": 0.75, "share_of_its_oxygens_on_Hf": 0.44}}, "Si_O_Si_bridges": 40, "oxygens_on_one_Si": 17, "O_O_bonds": 0}, "structure_from_the_learned_potentials": {"cell_angstrom": [10.5, 10.5, 28.0], "elements": "Si O O O O Si O Si O O O O O O O O Si O O O O Si Si O Si Si Si Si O O O O O O O O O Si O O O Si Si O O O Si O Si Si Si Si O O Si O O O O O O O Si Si O O Si Si O Si O O O O O O O Hf O O O O O O Hf Hf Hf Hf Hf Hf Hf O O Hf Hf Hf Hf Hf Hf Hf Hf Hf Hf O O O O O Hf O O O Hf O O Hf O O O O O O O O O O O O O Hf O O Hf O O O O O Hf O O O O O O O Gd O O O O Gd Gd Gd", "tags": "0000011001100101111111111000100010000001101111100111010010010100111111102211121211121211122221211111122122122111212211122212221222112222111221121111111111", "positions_angstrom": [[9.438, 1.567, 7.385], [3.667, 6.087, 7.544], [10.252, 8.343, 5.764], [7.912, 2.169, 7.538], [0.241, 3.894, 8.666], [1.162, 7.595, 14.303], [5.857, 3.761, 11.953], [0.986, 3.529, 7.293], [6.335, 0.138, 7.299], [7.714, 2.275, 13.135], [6.196, 9.625, 10.171], [3.45, 8.221, 9.068], [4.907, 9.695, 5.408], [0.023, 2.019, 11.42], [9.073, 8.654, 8.264], [2.32, 0.466, 13.922], [1.277, 5.261, 12.272], [5.344, 2.487, 14.255], [0.234, 5.193, 11.029], [2.402, 9.088, 11.916], [2.508, 8.516, 14.46], [6.412, 8.047, 10.512], [8.376, 1.696, 14.487], [2.794, 5.052, 11.862], [9.899, 4.782, 9.707], [6.342, 1.71, 7.655], [2.511, 9.424, 8.478], [1.383, 8.343, 5.968], [10.477, 9.924, 12.041], [2.467, 2.821, 7.415], [5.47, 8.047, 7.348], [5.261, 2.635, 6.838], [4.148, 0.908, 16.696], [9.355, 0.16, 6.604], [1.267, 4.969, 6.619], [10.402, 2.577, 6.529], [9.43, 6.233, 9.004], [3.481, 10.419, 5.819], [10.253, 1.352, 8.779], [1.729, 10.108, 9.725], [5.552, 6.864, 9.59], [2.72, 5.62, 6.298], [6.12, 2.441, 12.795], [8.86, 3.555, 10.078], [5.937, 1.66, 9.232], [5.842, 7.558, 11.925], [3.054, 9.601, 13.312], [7.583, 8.795, 6.019], [6.082, 9.27, 6.484], [6.555, 0.728, 10.427], [5.111, 7.685, 17.531], [9.333, 7.733, 9.545], [2.229, 6.995, 5.534], [0.211, 8.093, 10.331], [9.071, 9.065, 6.675], [2.196, 9.582, 5.249], [9.521, 0.54, 14.09], [1.453, 8.596, 7.574], [3.56, 4.339, 5.631], [8.006, 7.782, 10.462], [3.37, 10.364, 7.46], [0.78, 4.252, 13.475], [4.518, 7.212, 8.357], [3.714, 2.834, 6.318], [1.187, 1.701, 16.06], [8.543, 6.504, 15.731], [9.519, 9.563, 13.333], [9.477, 1.986, 10.202], [4.61, 9.646, 13.494], [1.066, 9.305, 10.994], [8.175, 0.99, 10.427], [3.457, 1.497, 5.388], [0.304, 9.78, 20.724], [3.808, 2.006, 20.933], [8.609, 5.658, 18.566], [0.265, 4.124, 17.143], [5.612, 0.522, 18.99], [7.307, 0.534, 22.313], [5.462, 3.678, 19.104], [7.303, 9.78, 20.726], [1.948, 0.55, 18.303], [4.015, 6.354, 17.395], [2.064, 3.195, 19.017], [5.555, 6.941, 22.744], [7.394, 3.936, 18.467], [3.806, 0.532, 22.312], [0.568, 2.162, 17.922], [7.547, 0.093, 18.609], [2.072, 7.37, 17.333], [2.055, 8.371, 21.209], [9.056, 3.124, 21.228], [9.054, 4.498, 22.698], [2.056, 1.684, 22.748], [8.284, 7.372, 17.458], [5.555, 8.371, 21.209], [0.301, 9.461, 18.579], [2.379, 0.142, 16.027], [5.711, 2.175, 16.203], [5.536, 5.506, 15.975], [3.623, 4.446, 18.522], [3.927, 10.178, 18.683], [7.304, 5.791, 22.323], [3.804, 5.791, 22.323], [5.217, 8.442, 18.984], [9.054, 6.94, 22.744], [5.554, 9.745, 22.676], [7.261, 1.101, 15.453], [2.053, 4.498, 22.697], [5.556, 3.123, 21.229], [1.259, 6.554, 15.552], [7.418, 9.236, 17.228], [9.423, 2.854, 14.92], [0.305, 5.79, 22.322], [4.308, 3.915, 16.663], [3.803, 4.531, 20.744], [0.306, 0.534, 22.312], [9.708, 0.67, 18.273], [8.036, 9.083, 13.165], [0.023, 7.197, 17.903], [0.304, 4.532, 20.742], [5.555, 4.499, 22.697], [7.306, 4.533, 20.743], [2.076, 8.534, 19.129], [0.305, 2.009, 20.933], [9.058, 9.743, 22.677], [2.054, 6.94, 22.742], [3.683, 8.819, 17.124], [3.805, 7.254, 20.927], [0.304, 7.254, 20.925], [9.055, 8.37, 21.209], [6.894, 4.083, 16.448], [9.32, 3.281, 19.108], [2.057, 3.123, 21.229], [9.056, 1.683, 22.751], [7.305, 7.254, 20.926], [7.307, 2.009, 20.934], [10.373, 8.564, 14.29], [7.253, 2.007, 17.848], [0.046, 5.224, 18.788], [5.558, 1.683, 22.751], [2.056, 9.746, 22.677], [2.028, 5.794, 18.663], [8.971, 8.742, 19.132], [3.8, 9.779, 20.724], [6.39, 6.488, 17.797], [5.582, 7.699, 15.95], [6.197, 8.302, 13.946], [5.414, 5.92, 14.085], [5.836, 1.15, 11.814], [1.072, 6.751, 12.94], [1.099, 9.196, 16.701], [4.853, 5.544, 12.003], [9.998, 4.934, 15.264], [0.649, 2.037, 13.443]]}, "structure_after_r2SCAN": {"cell_angstrom": [10.5, 10.5, 28.0], "elements": "Si O O O O Si O Si O O O O O O O O Si O O O O Si Si O Si Si Si Si O O O O O O O O O Si O O O Si Si O O O Si O Si Si Si Si O O Si O O O O O O O Si Si O O Si Si O Si O O O O O O O Hf O O O O O O Hf Hf Hf Hf Hf Hf Hf O O Hf Hf Hf Hf Hf Hf Hf Hf Hf Hf O O O O O Hf O O O Hf O O Hf O O O O O O O O O O O O O Hf O O Hf O O O O O Hf O O O O O O O Gd O O O O Gd Gd Gd", "tags": "0000011001100101111111111000100010000001101111100111010010010100111111102211121211121211122221211111122122122111212211122212221222112222111221121111111111", "positions_angstrom": [[9.438, 1.567, 7.385], [3.667, 6.087, 7.544], [10.252, 8.343, 5.764], [7.912, 2.169, 7.538], [0.241, 3.894, 8.666], [1.015, 7.682, 14.276], [5.629, 3.716, 11.81], [0.986, 3.529, 7.293], [6.335, 0.138, 7.299], [7.586, 2.464, 13.088], [6.201, 9.621, 10.126], [3.45, 8.221, 9.068], [4.907, 9.695, 5.408], [-0.012, 2.082, 11.404], [9.073, 8.654, 8.264], [2.313, 0.463, 13.876], [1.131, 5.354, 12.281], [5.19, 2.49, 14.169], [0.123, 5.195, 11.033], [2.391, 9.054, 11.886], [2.416, 8.523, 14.417], [6.42, 8.056, 10.504], [8.267, 1.795, 14.39], [2.66, 5.224, 11.892], [9.854, 4.772, 9.681], [6.342, 1.71, 7.655], [2.511, 9.424, 8.478], [1.383, 8.343, 5.968], [10.495, 9.993, 11.985], [2.467, 2.821, 7.415], [5.47, 8.047, 7.348], [5.261, 2.635, 6.838], [4.042, 0.939, 16.634], [9.355, 0.16, 6.604], [1.267, 4.969, 6.619], [10.402, 2.577, 6.529], [9.43, 6.233, 9.004], [3.481, 10.419, 5.819], [10.253, 1.352, 8.779], [1.738, 10.131, 9.709], [5.547, 6.871, 9.594], [2.72, 5.62, 6.298], [5.985, 2.463, 12.718], [8.803, 3.548, 10.012], [5.929, 1.664, 9.23], [5.863, 7.587, 11.925], [3.036, 9.584, 13.278], [7.583, 8.795, 6.019], [6.082, 9.27, 6.484], [6.549, 0.716, 10.411], [4.961, 7.725, 17.452], [9.334, 7.731, 9.537], [2.229, 6.995, 5.534], [0.21, 8.107, 10.315], [9.071, 9.065, 6.675], [2.196, 9.582, 5.249], [9.402, 0.66, 13.939], [1.453, 8.596, 7.574], [3.56, 4.339, 5.631], [8.004, 7.768, 10.444], [3.37, 10.364, 7.46], [0.665, 4.34, 13.486], [4.518, 7.212, 8.357], [3.714, 2.834, 6.318], [1.099, 1.68, 15.973], [8.285, 6.686, 15.584], [9.47, 9.67, 13.228], [9.452, 1.997, 10.184], [4.585, 9.594, 13.49], [1.065, 9.321, 10.964], [8.167, 0.984, 10.425], [3.457, 1.497, 5.388], [0.175, 9.822, 20.6], [3.679, 2.048, 20.808], [8.469, 5.634, 18.337], [0.172, 4.145, 17.036], [5.509, 0.554, 18.921], [7.178, 0.575, 22.188], [5.333, 3.698, 18.996], [7.174, 9.821, 20.601], [1.819, 0.573, 18.233], [3.864, 6.391, 17.368], [1.943, 3.217, 18.906], [5.426, 6.982, 22.619], [7.266, 3.924, 18.364], [3.677, 0.574, 22.187], [0.464, 2.188, 17.794], [7.43, 0.125, 18.496], [1.932, 7.393, 17.279], [1.926, 8.413, 21.084], [8.927, 3.166, 21.104], [8.925, 4.54, 22.573], [1.928, 1.725, 22.624], [8.138, 7.424, 17.375], [5.427, 8.412, 21.084], [0.181, 9.524, 18.471], [2.302, 0.12, 15.949], [5.583, 2.212, 16.101], [5.417, 5.55, 15.904], [3.49, 4.481, 18.422], [3.822, 10.248, 18.585], [7.176, 5.832, 22.198], [3.676, 5.832, 22.198], [5.071, 8.501, 18.896], [8.926, 6.981, 22.619], [5.425, 9.786, 22.551], [7.146, 1.171, 15.338], [1.924, 4.54, 22.573], [5.428, 3.164, 21.105], [1.101, 6.625, 15.509], [7.226, 9.263, 17.134], [9.328, 2.902, 14.901], [0.176, 5.831, 22.197], [4.188, 3.96, 16.578], [3.674, 4.572, 20.619], [0.177, 0.575, 22.187], [9.585, 0.715, 18.155], [8.015, 9.154, 12.989], [-0.131, 7.201, 17.806], [0.175, 4.573, 20.618], [5.426, 4.54, 22.572], [7.177, 4.574, 20.618], [1.921, 8.55, 19.033], [0.177, 2.05, 20.808], [8.929, 9.785, 22.552], [1.925, 6.981, 22.617], [3.533, 8.868, 17.051], [3.677, 7.296, 20.802], [0.175, 7.295, 20.8], [8.927, 8.411, 21.084], [6.768, 4.126, 16.375], [9.202, 3.314, 19.003], [1.928, 3.164, 21.104], [8.927, 1.724, 22.626], [7.176, 7.295, 20.801], [7.178, 2.05, 20.81], [10.294, 8.731, 14.273], [7.118, 2.02, 17.734], [-0.095, 5.241, 18.667], [5.429, 1.724, 22.626], [1.928, 9.787, 22.552], [1.873, 5.798, 18.567], [8.842, 8.796, 19.01], [3.672, 9.82, 20.599], [6.255, 6.566, 17.721], [5.361, 7.693, 15.861], [6.264, 8.309, 13.952], [5.387, 5.88, 14.016], [5.819, 1.103, 11.805], [0.811, 6.837, 12.924], [0.979, 9.221, 16.628], [4.763, 5.599, 11.908], [9.786, 5.023, 15.2], [0.646, 2.103, 13.438]]}, "run_times": ["melt and quench of 2 cells with the learned potential PET-MAD, 64 runs (154 atoms): 1,945 to 4,539 s each on 4 vCPUs (AMD EPYC, Intel Xeon).", "r²SCAN relaxation in VASP, 128 runs (154 atoms): 628 to 22,147 s each on 16 vCPUs (AMD EPYC, Intel Xeon).", "HSE06 single point in VASP, 4 runs (154 atoms): 990 to 1,889 s each on 16 vCPUs (AMD EPYC)."]}